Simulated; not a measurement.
{"formula": "In2SiF6", "space_group": "Fmmm", "property": "Seebeck coefficient against doping and temperature", "of": {"carriers": "holes"}, "method": {"name": "Boltzmann equation at a constant relaxation time, on HSE06's bands with spin–orbit coupling, as our own script fitted them to its levels and r²SCAN's", "program": "The DFT code and BoltzTraP2 26.3.1", "known_error": "In our only tests with gaps over 1 eV in r²SCAN, on three oxides and TiCoSb, whose gaps reach 2.2 eV, it fell short of all 14 measured coefficients, typically by a third."}, "notes": ["BoltzTraP2 interpolated the bands from 299 k-points that symmetry leaves distinct, and misses further points near the edges by about 1 meV.", "Each mass is that of one parabolic band with as many holes and the same conductivity or Seebeck coefficient.", "The values without an axis are for grains of all orientations side by side.", "While one sign of carrier conducts, the coefficient depends on how the relaxation time changes with energy, and not on its length. The second set of values has scattering in proportion to the density of states, which in doped crystals missed measurements by more, nearly always falling short, and sometimes had the wrong sign.", "The highest power factor is sought among the dopings of 10¹⁷ to 10²¹ per cm³ that give the coefficient the carriers' own sign, and leave the Fermi level within 0.5 eV of the gap.", "Doping only moves the Fermi level in the static crystal's bands, which is crude at 10²¹ per cm³. Phonon drag and polarons are left out, and whether the crystal can be so doped or so heated isn't calculated.", "The remaining notes are on the crystal's structure and ground state.", "The gap of a halide in r²SCAN+rVV10 is typically 25 to 35% too narrow, by our tests."], "values": {"net_doping_per_cm3": [1e+18, 1e+19, 1e+20, 1e+21], "seebeck_coefficient_microvolt_per_K": {"300 K": [526, 328, 142, 33], "600 K": [606, 408, 214, 65], "900 K": [654, 456, 261, 94]}, "seebeck_coefficient_with_scattering_by_density_of_states_microvolt_per_K": {"300 K": [492, 296, 116, 15], "600 K": [570, 372, 180, 33], "900 K": [613, 415, 220, 51]}, "seebeck_coefficient_by_axis_microvolt_per_K": {"a": {"300 K": [529, 331, 145, 36], "600 K": [610, 412, 219, 71], "900 K": [662, 464, 269, 106]}, "b": {"300 K": [562, 364, 170, 40], "600 K": [639, 441, 244, 77], "900 K": [684, 486, 288, 107]}, "c": {"300 K": [521, 324, 137, 28], "600 K": [598, 400, 207, 56], "900 K": [644, 446, 250, 80]}}, "conductivity_over_relaxation_time_1e18_per_ohm_m_s": {"300 K": [0.035, 0.35, 3.4, 29], "600 K": [0.034, 0.33, 3.3, 29], "900 K": [0.032, 0.32, 3.1, 28]}, "conductivity_over_relaxation_time_by_axis_1e18_per_ohm_m_s": {"a": {"300 K": [0.041, 0.41, 4.1, 38], "600 K": [0.04, 0.4, 4.0, 38], "900 K": [0.039, 0.39, 3.9, 37]}, "b": {"300 K": [0.0049, 0.05, 0.58, 8.1], "600 K": [0.0062, 0.063, 0.66, 8.0], "900 K": [0.0069, 0.069, 0.71, 7.8]}, "c": {"300 K": [0.059, 0.59, 5.7, 42], "600 K": [0.054, 0.54, 5.3, 41], "900 K": [0.05, 0.49, 4.8, 38]}}, "fermi_level_below_the_valence_band_top_eV": {"300 K": [-0.1, -0.04, 0.04, 0.28], "600 K": [-0.25, -0.12, 0.01, 0.27], "900 K": [-0.41, -0.23, -0.04, 0.26]}, "conductivity_mass_in_electron_masses": {"300 K": [0.8, 0.81, 0.82, 0.96], "600 K": [0.84, 0.84, 0.85, 0.98], "900 K": [0.88, 0.88, 0.9, 1.0]}, "seebeck_mass_in_electron_masses": {"300 K": [1.3, 1.3, 1.2, 1.1], "600 K": [1.2, 1.2, 1.2, 1.1], "900 K": [1.2, 1.2, 1.1, 1.1]}, "highest_power_factor_over_relaxation_time_1e10_W_per_m_K2_s": {"300 K": 7.0, "600 K": 17, "900 K": 28}, "doping_at_that_power_factor_per_cm3": {"300 K": 9e+19, "600 K": 2e+20, "900 K": 4e+20}, "seebeck_coefficient_at_that_power_factor_microvolt_per_K": {"300 K": 151, "600 K": 150, "900 K": 153}, "gap_of_these_bands_eV": 3.01}, "structure": {"cell": {"a": 6.041, "b": 7.084, "c": 13.273}, "sites": [["In", "8i", 0, 0, 0.3417], ["Si", "4a", 0, 0, 0], ["F", "8g", 0.2837, 0, 0], ["F", "16m", 0, 0.1666, 0.0906]], "relaxed_in": "r²SCAN+rVV10", "starting_structure": "a guess, made by putting other elements into another crystal's structure, and relaxing or resizing it with learned potentials"}, "ground_state": {"method": "r²SCAN+rVV10", "program": "dft", "energy_above_hull_meV_per_atom": 0, "magnetic_order": "none"}, "notes_on_the_results": {"notes": ["The bands are r²SCAN's, corrected by a fit to HSE06's own levels at 52 k-points. Near the edges the fit misses a point that is left out of it by about 1 meV, on average.", "The bands have a gap of 3.01 eV, against a gap of 2.55 eV in r²SCAN with spin–orbit coupling.", "Within 0.3 eV of their top, the valence bands have maxima at Γ (one valley).", "The remaining notes are on the crystal's structure and ground state.", "The crystal's relaxation began in space group C2/m with 9 atoms in the primitive cell, and ended within 0.03 Å of the higher symmetry of space group Fmmm."]}, "run_times": {"this_property": ["r²SCAN single point, 2 runs (9 atoms): 6 s (72 k-points) and 7 s (300 k-points) on 4 vCPUs (AMD EPYC).", "r²SCAN single point with band energies, 3 runs (9 atoms, 72 k-points): from 10 s (bands at 48 k-points) to 15 s (bands at 135 k-points) on 4 vCPUs (AMD EPYC), summing to 37 s.", "r²SCAN+SOC single point with band energies, 4 runs (9 atoms, 72 k-points): from 8 s (bands at 15 k-points) to 20 s (bands at 191 k-points) on 16 vCPUs (AMD EPYC), summing to 55 s.", "Gaussian-process model of a hybrid's correction to the bands, 3 runs: 1 s each on 4 vCPUs (AMD EPYC), summing to 3 s.", "HSE06+SOC single point with band energies, 2 runs (9 atoms, 45 k-points, light settings): 35 s (bands at 16 k-points) and 63 s (bands at 21 k-points) on 16 vCPUs.", "BoltzTraP2, band interpolation and Boltzmann transport (9 atoms, 3 bands, 299 irreducible k-points): 6 s on 4 vCPUs (AMD EPYC).", "BoltzTraP2, band interpolation and search for valleys (9 atoms, 3 bands, 299 irreducible k-points): 3 s on 4 vCPUs (AMD EPYC).", "Together these used 45 vCPU-minutes."]}}